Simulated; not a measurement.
{"formula": "ScNiZn2", "space_group": "F-43m", "property": "Bader charges", "method": {"name": "r²SCAN, with Bader's analysis of the density", "program": "our DFT code", "known_error": "In our tests on over 100 crystals, our DFT code's and VASP's mean charges of an element differed by 0.01 e in the median, and by about 0.3 e at most, in perchlorates, where our DFT code's match a calculation with all the electrons."}, "notes": ["Sites are numbered by element in the order of the structure's list, and are given only where an element's atoms differ by 0.05 e or more.", "A Bader charge is not an oxidation state: in a salt it's usually smaller, and in an alloy it also counts how the atoms share the space.", "Our own script averages the atoms' charges, and gives any maximum of the density on a bond between two like atoms of a non-metal or metalloid to those atoms.", "Electrons between the atoms, as in an electride, count as an atom's unless the density has a maximum there."], "caution": "The crystal's structure or ground state is in some doubt; see the notes after the results.", "structure": {"cell": {"a": 6.14}, "sites": [["Sc", "4a", 0, 0, 0], ["Ni", "4c", 0.25, 0.25, 0.25], ["Zn", "4b", 0.5, 0.5, 0.5], ["Zn", "4d", 0.75, 0.75, 0.75]], "relaxed_in": "r²SCAN", "starting_structure": "a calculated one from the Open Quantum Materials Database"}, "values": {"mean_charges_e": {"Sc": 1.48, "Ni": -0.86, "Zn": -0.31}, "charges_of_unlike_sites_e": {"Zn1": -0.17, "Zn2": -0.44}, "mean_basin_volumes_Å3": {"Sc": 10.4, "Ni": 16.7, "Zn": 15.4}}, "ground_state": {"method": "r²SCAN", "program": "our DFT code", "energy_above_hull_meV_per_atom": 89, "magnetic_order": "none"}, "notes_on_the_results": {"notes": ["The remaining notes are on the crystal's structure and ground state.", "Another structure of this formula, one from OQMD in space group Cmcm, lies 79 meV per atom below the crystal."]}, "run_times": {"this_property": ["Our DFT code, r²SCAN single point with Bader charges (4 atoms, 15×15×15 k-mesh): 23 s on 4 vCPUs (Intel Xeon)."]}}